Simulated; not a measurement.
{"formula": "C6H8CuIN2", "space_group": "P2_1/c", "property": "electric field gradients and quadrupole couplings", "method": {"name": "r²SCAN+rVV10", "program": "dft", "known_error": "In our tests on 74 crystals, 83 quadrupole couplings of various elements lay typically 10% from the measured ones, and within 25% four times in five, though small ones can be far off."}, "notes": ["The gradients are for atoms at rest. Vzz is the tensor's principal value of largest size. A coupling is the size of eQVzz/h, for the isotope's tabulated quadrupole moment Q (Stone, IAEA, INDC(NDS)-0833, 2021). A site's number counts its element's sites in the structure's order.", "Spin–orbit coupling is left out, which can move the gradients at and beside I. In our tests it moved some heavy elements' by next to nothing, and Bi's in Bi₂Se₃ by over half.", "Our tests had no ²H, and no ¹⁴N in a molecule. Where water or a CH₃, NH₃ or NH₄ group turns, a measured coupling is an average, and can be far smaller.", "The remaining notes are on the crystal's structure and ground state.", "r²SCAN binds monovalent Cu in halides too weakly against divalent Cu and the metal, by 0.3 to 0.5 eV for each Cu atom in our tests against measurement. So it makes the real CuCl, CuBr and CuI unstable, and halides with less Cu too stable.", "r²SCAN+rVV10 puts Cu's and Ag's filled d levels too high, so such a compound's gap is typically 0.6 to 1.1 eV too narrow, and can close."], "caution": "Some of these results are doubtful; see the notes after them.", "values": {"sites": {"N1": {"Vzz_1e21_V_per_m2": -7.19, "asymmetry": 0.33, "isotope": "14N", "quadrupole_coupling_size_MHz": 3.55, "highest_NQR_line_MHz": 2.96}, "N2": {"Vzz_1e21_V_per_m2": -7.06, "asymmetry": 0.27, "isotope": "14N", "quadrupole_coupling_size_MHz": 3.49, "highest_NQR_line_MHz": 2.85}, "H1": {"Vzz_1e21_V_per_m2": 3.36, "asymmetry": 0.12, "isotope": "2H", "quadrupole_coupling_size_MHz": 0.232, "highest_NQR_line_MHz": 0.181}, "H2": {"Vzz_1e21_V_per_m2": 3.36, "asymmetry": 0.11, "isotope": "2H", "quadrupole_coupling_size_MHz": 0.232, "highest_NQR_line_MHz": 0.181}, "H3": {"Vzz_1e21_V_per_m2": 2.77, "asymmetry": 0.09, "isotope": "2H", "quadrupole_coupling_size_MHz": 0.191, "highest_NQR_line_MHz": 0.148}, "H4": {"Vzz_1e21_V_per_m2": 2.65, "asymmetry": 0.06, "isotope": "2H", "quadrupole_coupling_size_MHz": 0.183, "highest_NQR_line_MHz": 0.14}, "H5": {"Vzz_1e21_V_per_m2": 2.77, "asymmetry": 0.07, "isotope": "2H", "quadrupole_coupling_size_MHz": 0.192, "highest_NQR_line_MHz": 0.147}, "H6": {"Vzz_1e21_V_per_m2": 2.62, "asymmetry": 0.05, "isotope": "2H", "quadrupole_coupling_size_MHz": 0.181, "highest_NQR_line_MHz": 0.138}, "H7": {"Vzz_1e21_V_per_m2": 2.84, "asymmetry": 0.08, "isotope": "2H", "quadrupole_coupling_size_MHz": 0.196, "highest_NQR_line_MHz": 0.151}, "H8": {"Vzz_1e21_V_per_m2": 2.87, "asymmetry": 0.06, "isotope": "2H", "quadrupole_coupling_size_MHz": 0.198, "highest_NQR_line_MHz": 0.151}, "Cu": {"Vzz_1e21_V_per_m2": 5.75, "asymmetry": 0.83, "Vzz_axis": "at 90° to its shortest bond (to N)", "isotope": "63Cu", "quadrupole_coupling_size_MHz": 30.6, "highest_NQR_line_MHz": 16.9}, "C1": {"Vzz_1e21_V_per_m2": 2.91, "asymmetry": 0.89}, "C2": {"Vzz_1e21_V_per_m2": 2.33, "asymmetry": 0.49}, "C3": {"Vzz_1e21_V_per_m2": 2.46, "asymmetry": 0.85}, "C4": {"Vzz_1e21_V_per_m2": 3.49, "asymmetry": 0.04}, "C5": {"Vzz_1e21_V_per_m2": 3.04, "asymmetry": 0.06}, "C6": {"Vzz_1e21_V_per_m2": 2.91, "asymmetry": 0.22}, "I": {"Vzz_1e21_V_per_m2": 26.5, "asymmetry": 0.43, "isotope": "127I", "quadrupole_coupling_size_MHz": 440, "highest_NQR_line_MHz": 128}}}, "structure": {"cell": {"a": 8.268, "b": 13.621, "c": 7.013, "beta": 99.2}, "sites": [["N", "4e", 0.1345, 0.0817, 0.1578], ["N", "4e", 0.2674, 0.5771, 0.3254], ["H", "4e", 0.116, 0.1549, 0.1315], ["H", "4e", 0.1263, 0.0495, 0.025], ["H", "4e", 0.168, 0.6552, 0.5325], ["H", "4e", 0.3082, 0.5114, 0.8102], ["H", "4e", 0.3134, 0.1873, 0.9475], ["H", "4e", 0.304, 0.1082, 0.4024], ["H", "4e", 0.3916, 0.5026, 0.1388], ["H", "4e", 0.4306, 0.7269, 0.6856], ["Cu", "4e", 0.0475, 0.5374, 0.1821], ["C", "4e", 0.2799, 0.6387, 0.477], ["C", "4e", 0.2982, 0.0661, 0.2682], ["C", "4e", 0.4054, 0.5548, 0.2572], ["C", "4e", 0.4306, 0.1569, 0.0129], ["C", "4e", 0.4279, 0.6789, 0.562], ["C", "4e", 0.4414, 0.0934, 0.1703], ["I", "4e", 0.0161, 0.1504, 0.6257]], "relaxed_in": "r²SCAN+rVV10", "starting_structure": "a measured one from the Crystallography Open Database"}, "ground_state": {"method": "r²SCAN+rVV10", "program": "dft", "energy_above_hull_meV_per_atom": 173, "magnetic_order": "none"}, "notes_on_the_results": {"notes": ["By Löwdin's projections, Cu's d orbitals hold 9.83 electrons, and dxy + dx²−y² − (dxz + dyz)/2 − dz² is +0.03, with z along the axis of Vzz. These counts move charge from anions to cations, so they compare only between sites with like neighbours, and to about 0.03 electron. A positive imbalance makes Vzz more positive, but uneven p orbitals, which aren't counted, often outweigh it.", "Where the asymmetry is near 1, Vzz's sign and axis say little.", "The remaining notes are on the crystal's structure and ground state.", "Its volume ends 6% smaller than in the measured structure from which it began. The calculation leaves out thermal and zero-point expansion."]}, "run_times": {"this_property": ["r²SCAN+rVV10 single point with electric field gradients (72 atoms, 60 k-points): 42 s on 16 vCPUs (Intel Xeon).", "r²SCAN+rVV10 single point (72 atoms, 60 k-points): 67 s on 16 vCPUs (Intel Xeon).", "Together these used 29 vCPU-minutes."]}}